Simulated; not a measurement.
{"formula": "Sr3Ti2O7", "space_group": "I4/mmm", "property": "an insulator's quasiparticle gap, with spin–orbit coupling", "method": {"name": "G₀W₀ with spin–orbit coupling, starting from the crystal as relaxed in r²SCAN", "program": "dft", "run_in": "G₀W₀ with spin–orbit coupling", "as_run": ["G₀W₀ from r²SCAN, by the DFT code, on the structure that r²SCAN relaxed in the DFT code, with the screening's full dependence on frequency and without phonons. Each band edge is then moved as spin–orbit coupling moves it in r²SCAN."], "by_quantity": ["band gap, least direct gap: G₀W₀ from r²SCAN, plus r²SCAN's shift by spin–orbit coupling"], "in_general": "One step of many-body perturbation theory corrects the band edges, usually r²SCAN's. With elements beyond Ni, each then moves as spin–orbit coupling moves it in r²SCAN. Excitons and phonons are left out. On 23 heavy-atom crystals it missed measured gaps by 0.2 eV on average and 0.9 at worst, mostly too wide. Beyond those, CsF's was 0.8 too narrow. Those tests extrapolated the basis, where this calculation takes the DFT code's correction for it, and their errors needn't hold where compact d or f levels form a band edge. The DFT code calculates the quasiparticle levels, and r²SCAN's with and without the coupling. Our own scripts extrapolate the first in k-points, apply the DFT code's correction for the incomplete basis, interpolate them onto the crystal's denser bands, and add the coupling's effect.", "caveats": ["No parameter was fitted to measurement, but r²SCAN is G₀W₀'s usual start here because it came nearest to measured gaps in tests, which may have included this crystal."]}, "notes": ["G₀W₀ from r²SCAN, by the DFT code, on the structure that r²SCAN relaxed in the DFT code, with the screening's full dependence on frequency and without phonons. Each band edge is then moved as spin–orbit coupling moves it in r²SCAN."], "caution": "Some of these results are doubtful; see the notes after them.", "structure": {"cell": {"a": 3.902, "c": 20.343}, "sites": [["Sr", "2a", 0, 0, 0], ["Sr", "4e", 0, 0, 0.1843], ["Ti", "4e", 0, 0, 0.4024], ["O", "2b", 0, 0, 0.5], ["O", "4e", 0, 0, 0.3064], ["O", "8g", 0, 0.5, 0.0961]], "relaxed_in": "r²SCAN", "starting_structure": "a measured one from the Crystallography Open Database"}, "values": {"band_gap_by_G₀W₀_plus_r²SCAN's_shift_by_spin–orbit_coupling_in_eV": 3.65, "least_direct_gap_by_G₀W₀_plus_r²SCAN's_shift_by_spin–orbit_coupling_in_eV": 3.97, "excess_of_the_least_direct_gap_over_the_band_gap_by_G₀W₀_plus_r²SCAN's_shift_by_spin–orbit_coupling_in_eV": 0.31}, "notes_on_the_results": {"notes": ["Band gap in G₀W₀, with spin–orbit coupling: 3.65 eV, indirect, from the zone-boundary point k = (0.5, 0.5, 0) to Γ. The least direct gap is 3.97 eV, at Γ. Here k is in the reciprocal axes of the conventional cell. Without the coupling the band gap is 3.65 eV. The steps and the error that follow are of that gap.", "In r²SCAN, G₀W₀'s two edge states lie 2.35 eV apart. With bare exact exchange in place of r²SCAN's exchange and correlation they would lie 14.6 eV apart, so screening takes back 10.9 eV. The quasiparticles' weights Z are 0.74 at the top and 0.75 at the bottom.", "Convergence: 72 k-points, with the screening and the empty bands cut off at 100 eV, give an unconverged 3.70 eV between the final edge states. Extrapolating the mesh, from 36 and 72 points, changes that by −0.01 eV. The DFT code's own correction for the incomplete basis, taken from two further runs on that finer mesh, one without it and one with it and with the program's own choice of bands and screening cutoff, changes those states' separation by −0.04 eV. The numerical error is about ±0.25 eV, mostly from the basis. That error's share from the basis isn't measured for this crystal, but is taken as 40% of the correction, and at least 0.25 eV.", "The compact d levels of Ti converge very slowly with the basis in GW, so where they form a band edge, the gap rests on the DFT code's correction for that basis, and may be off by a few tenths of an eV. But its accuracy isn't established for Ti, where the error may be larger."], "on_the_method": {"caveats": ["The compact d levels of Ti converge very slowly with the basis in GW, so where they form a band edge, the gap rests on the DFT code's correction for that basis, and may be off by a few tenths of an eV. But its accuracy isn't established for Ti, where the error may be larger.", "The numerical error is about ±0.25 eV, mostly from the basis. That error's share from the basis isn't measured for this crystal, but is taken as 40% of the correction, and at least 0.25 eV."], "uncertainty_of_the_calculation": {"band gap": "0.25 eV"}}}, "run_times": {"this_calculation": ["G₀W₀@r²SCAN quasiparticle energies with their ground state (12 atoms, 36 k-points, 400 bands, 100 eV screening cutoff): 27 s on 4 vCPUs (AMD EPYC).", "G₀W₀@r²SCAN quasiparticle energies with their ground state (12 atoms, 72 k-points, 400 bands, 100 eV screening cutoff): 19 s on 16 vCPUs (AMD EPYC).", "G₀W₀@r²SCAN quasiparticle energies without the basis correction, with their ground state (12 atoms, 72 k-points, 400 bands, 100 eV screening cutoff): 38 s on 4 vCPUs (Intel Xeon).", "G₀W₀@r²SCAN quasiparticle energies with the basis correction, with their ground state (12 atoms, 72 k-points, 279 bands, 100 eV screening cutoff): 39 s on 4 vCPUs (Intel Xeon).", "r²SCAN single point with band energies, 2 runs (12 atoms, 64 k-points): 5 s (bands at 1 k-point) and 6 s (bands at 12 k-points) on 4 vCPUs.", "r²SCAN+SOC single point with band energies (12 atoms, 64 k-points, with a search for the band edges over many further k-points): 18 s on 16 vCPUs (Intel Xeon).", "Together these used 18 vCPU-minutes."]}}